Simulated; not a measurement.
{"formula": "Ru5Al4Ge", "space_group": "P4/mmm", "property": "surface energy and work function", "of": {"face": "(1 0 1)", "termination": "RuAl, with RuAl at 0.59 Å and RuGe at 1.18 Å beneath it as cut"}, "method": {"name": "r²SCAN on a slab", "program": "dft", "known_error": "In our r²SCAN tests, work functions were 0.2 eV too low on average and up to 0.7 (37 faces of 16 crystals), and five elements' mean surface energies within 21% of measurement; compounds' are untested."}, "notes": ["The surface stress is rough: in our test on one face of a metal, it went from 0.8 to 1.9 N/m with the mesh and the thickness.", "The cut breaks 35.2 Ru–Al (2.56 to 2.63 Å), 13.2 Ru–Ru (2.90 to 2.99 Å), 8.8 Ru–Ge (2.56 Å) and 2.2 Al–Al (2.97 Å) bonds per nm², besides 8.8 Al–Al (2.99 Å) contacts, for the two new faces together.", "The slab is bare and stoichiometric. A learned potential (PET-OMat) chose its cut and starting positions, from which r²SCAN relaxed it. A reconstruction may have been missed, and no other thickness was tried."], "values": {"surface_energy_J_per_m2": 2.62, "work_function_eV": 4.0, "tensile_surface_stress_averaged_over_directions_N_per_m": 1.4, "outer_atoms_move_out_from_slab_middle_A": {"Al": -0.18, "Ru": -0.26}}, "structure": {"cell": {"a": 2.987, "c": 14.906}, "sites": [["Ru", "1a", 0, 0, 0], ["Ru", "2g", 0, 0, 0.1999], ["Ru", "2g", 0, 0, 0.4029], ["Al", "2h", 0.5, 0.5, 0.0995], ["Al", "2h", 0.5, 0.5, 0.2974], ["Ge", "1d", 0.5, 0.5, 0.5]], "relaxed_in": "r²SCAN", "starting_structure": "a calculated one from the Alexandria database", "slab": {"atoms": 40, "thickness_A": 11.7, "surface_cell": {"a": 2.99, "b": 15.2, "gamma": 90.0}}}, "ground_state": {"method": "r²SCAN", "program": "dft", "energy_above_hull_meV_per_atom": 21, "magnetic_order": "none"}, "notes_on_the_results": {"notes": ["Another cut of this face gives 2.66 J/m²."]}, "run_times": {"this_property": ["The learned potential PET-OMat, first guess at the structure, which DFT may not use (10 atoms): 9 s on 4 vCPUs (AMD EPYC).", "The learned potential PET-OMat, screening and relaxations of candidate slabs, 3 runs (at most 112 atoms): from 49 s (1 face) to 2.5 min (15 faces) on 16 vCPUs (AMD EPYC), summing to 4.3 min.", "r²SCAN relaxation in a fixed cell, 4 runs (cell with vacuum): from 29 s (20 atoms, 81 k-points, 4 steps) to 2.6 min (80 atoms, 21 k-points, 7 steps) on 16 vCPUs, summing to 4.8 min.", "r²SCAN single point, 8 runs: from 16 s (10 atoms, 1,748 k-points) to 1.9 min (80 atoms, 40 k-points, cell with vacuum) on 16 vCPUs, summing to 7.2 min.", "Together these used 4.4 vCPU-hours.", "These runs were for 4 cuts of its faces together."]}}